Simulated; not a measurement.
{"material": "amorphous Si₆₈Al₂₁B₁₁ oxide", "family": "silicate glasses and oxynitrides", "design": {"base": "Si", "second": "Al", "second_percent": 21, "third": "B", "third_percent": 11, "fourth": null, "fourth_percent": 0, "nitrogen": 0}, "nominal_atomic_percent": {"Al": 7.39, "B": 3.87, "O": 64.79, "Si": 23.94}, "method": "One cell of this glass, which learned potentials quenched from the melt and DFT then relaxed. One cell's values scatter about the glass's. Springs kept the hot anions from pairing. So fast a quench leaves more disorder than a real glass has, and the composition may really crystallise or unmix. VASP then calculated the cells in r²SCAN+rVV10 at one k-point, without spin. A learned potential proposes how the ions follow a strain or a field, and directions in which it slides are pinned. That can leave one cell's modulus a fifth too high. The moduli are Voigt's averages, an upper bound. Neighbours are counted within 1.32 times the cation's usual distance to its three nearest anions, and their means are over the cations. The mean bond length averages each kind of bond's median. The formation energy is from the elements' crystals and molecules, with no correction. The electrons' responses are plain r²SCAN's. The spectrum is of independent electrons on a finer mesh, with the empty bands raised by HSE06's shift. Tauc's line is fitted where α is 30,000 to 200,000 per cm, and no gap is given where it ends well below the cells' lowest transitions. The index is at 633 nm, from ε∞ in a finite field, with that spectrum's dispersion.", "check_against_measurements": {"summary": "Against measurements on dense films and bulk glasses of oxides and oxynitrides, this method's mean error, and its root-mean-square error in a change, were: density 1% low and 5% (45 cases); Young's modulus 18% low and 21% (29 cases); index 1% high and 3% (34 cases); dielectric constant κ 3% low and 37% (76 cases); Tauc gap 13% low and 23% (31 cases, and 1 with no value). Over amorphous materials of all sorts, they were 1% high and 2% for 50 bond lengths, and 1% high and 13% for 53 coordination numbers. No formation energy or thermal conductivity was compared.", "properties": {"density": {"bar": "met", "least_change_taken_as_resolved": "12%"}, "Young's modulus": {"bar": "missed, with an error in a change of 21% (23% among films), against a bar of 11% and 64% for predicting no change", "least_change_taken_as_resolved": "26%"}, "refractive index": {"bar": "missed, with an error in a change of 4.1% among films, against a bar of 3.5% and 19% for predicting no change", "least_change_taken_as_resolved": "7%"}, "dielectric constant κ": {"bar": "missed, with an error in a change of 37% (45% among films), against a bar of 15% and 90% for predicting no change", "least_change_taken_as_resolved": "45%"}, "Tauc gap": {"bar": "missed, with an error in a change of 23%, against a bar of 9% and 39% for predicting no change", "least_change_taken_as_resolved": "26%"}, "mean bond length": {"bar": "missed, with an error in a change of 2.7% among films, against a bar of 2% and 22% for predicting no change", "least_change_taken_as_resolved": "4%"}, "mean coordination number": {"bar": "missed, with an error in a change of 13% (15% among films), against a bar of 10% and 69% for predicting no change", "least_change_taken_as_resolved": "17%"}}}, "atoms_in_the_cell": {"Al": 7, "B": 5, "O": 66, "Si": 24}, "density_g_per_cm3": 2.283, "youngs_modulus_gpa": 54.966, "mean_coordination": 3.861, "mean_bond_length_angstrom": 1.625, "formation_energy_ev_per_atom": -2.944, "static_dielectric_constant": 4.201, "refractive_index": 1.49, "tauc_gap_ev": 7.272, "bulk_modulus_gpa": 31.043, "shear_modulus_gpa": 22.809, "electronic_dielectric_constant": 2.196, "hse06_gap_between_levels_at_gamma_ev": 6.456, "failures": [], "structure_from_the_learned_potential": {"cubic_cell_side_angstrom": 11.301, "positions_angstrom": {"Al": [[6.046, 3.305, 5.609], [8.377, 1.882, 10.978], [3.841, 4.918, 1.473], [3.531, 4.87, 9.623], [8.203, 10.925, 8.915], [9.759, 9.913, 6.838], [5.542, 0.834, 3.589]], "B": [[6.346, 3.841, 0.665], [0.156, 7.368, 9.043], [1.811, 5.845, 7.888], [2.925, 7.169, 0.145], [10.887, 3.264, 0.657]], "O": [[1.78, 10.646, 4.572], [6.618, 0.713, 2.228], [4.668, 4.413, 5.572], [5.096, 5.42, 9.055], [9.952, 10.425, 8.783], [9.942, 6.805, 1.3], [2.485, 2.044, 9.702], [6.525, 2.46, 7.063], [8.432, 10.123, 2.45], [7.055, 9.826, 9.487], [0.112, 10.052, 6.403], [3.421, 6.634, 10.223], [8.646, 6.267, 8.376], [8.352, 8.138, 11.01], [9.293, 8.283, 6.927], [6.817, 6.62, 4.283], [10.759, 11.078, 3.288], [6.855, 7.108, 6.84], [1.131, 8.127, 4.761], [2.679, 9.118, 6.562], [6.666, 9.125, 5.274], [0.136, 9.856, 11.1], [8.963, 10.399, 5.033], [0.821, 8.612, 2.139], [8.934, 5.964, 5.717], [4.071, 0.176, 2.967], [0.572, 8.635, 8.781], [4.432, 7.95, 8.146], [5.036, 2.398, 4.312], [0.873, 2.855, 0.342], [0.598, 6.355, 8.266], [3.163, 6.494, 1.268], [8.273, 0.255, 0.214], [3.254, 1.683, 0.91], [2.22, 8.296, 11.268], [7.04, 2.896, 0.246], [5.83, 7.701, 10.413], [8.042, 10.767, 7.123], [1.278, 11.089, 9.083], [0.334, 3.546, 6.67], [2.304, 10.571, 1.168], [8.707, 5.488, 10.783], [1.597, 1.192, 2.786], [9.199, 2.599, 7.231], [9.827, 2.678, 0.085], [6.503, 0.365, 4.992], [0.102, 6.245, 3.265], [7.384, 4.023, 4.822], [8.891, 5.293, 3.15], [4.577, 7.551, 5.547], [10.649, 7.131, 10.118], [10.787, 4.281, 1.576], [3.568, 4.219, 2.986], [6.512, 9.701, 0.765], [0.345, 1.528, 5.073], [7.68, 3.862, 9.002], [2.438, 3.1, 5.029], [2.595, 6.477, 6.963], [5.581, 4.752, 1.077], [10.079, 8.507, 3.691], [2.252, 4.716, 8.515], [11.282, 1.956, 8.723], [2.027, 1.562, 7.152], [3.251, 4.036, 11.201], [7.979, 1.39, 9.21], [10.253, 4.303, 8.904]], "Si": [[10.606, 3.14, 7.85], [2.384, 2.592, 11.22], [9.397, 6.939, 11.111], [9.571, 10.022, 3.542], [10.241, 5.592, 2.332], [3.544, 7.768, 6.779], [1.401, 9.479, 5.638], [7.421, 10.895, 1.431], [0.246, 7.848, 3.449], [1.33, 2.458, 5.968], [0.126, 10.026, 9.473], [8.824, 4.966, 9.261], [1.469, 1.325, 8.651], [7.984, 5.453, 4.484], [1.331, 9.354, 0.816], [7.388, 10.522, 5.603], [7.774, 2.57, 8.017], [0.775, 0.452, 3.95], [4.867, 6.991, 9.356], [3.852, 3.616, 4.438], [6.925, 8.861, 10.744], [8.475, 6.936, 6.935], [2.868, 0.53, 2.01], [6.185, 7.581, 5.44]]}}, "structure_relaxed_by_dft": {"cubic_cell_side_angstrom": 11.279, "positions_angstrom": {"Al": [[6.013, 3.283, 5.616], [8.379, 1.856, 10.969], [3.859, 4.917, 1.447], [3.527, 4.852, 9.575], [8.179, 10.903, 8.904], [9.741, 9.918, 6.827], [5.527, 0.847, 3.575]], "B": [[6.382, 3.863, 0.653], [0.139, 7.329, 9.043], [1.794, 5.827, 7.852], [2.905, 7.156, 0.112], [10.886, 3.244, 0.654]], "O": [[1.785, 10.657, 4.559], [6.594, 0.717, 2.209], [4.65, 4.411, 5.577], [5.099, 5.4, 9.025], [9.927, 10.43, 8.76], [9.903, 6.773, 1.335], [2.496, 2.038, 9.663], [6.484, 2.421, 7.062], [8.394, 10.096, 2.47], [7.038, 9.795, 9.468], [0.114, 10.048, 6.384], [3.396, 6.618, 10.16], [8.624, 6.283, 8.397], [8.342, 8.119, 10.994], [9.268, 8.292, 6.941], [6.83, 6.601, 4.281], [10.742, 11.04, 3.273], [6.838, 7.102, 6.831], [1.152, 8.133, 4.745], [2.689, 9.127, 6.553], [6.665, 9.114, 5.256], [0.116, 9.852, 11.085], [8.953, 10.384, 5.039], [0.808, 8.578, 2.124], [8.928, 5.948, 5.747], [4.058, 0.18, 2.965], [0.521, 8.608, 8.771], [4.435, 7.938, 8.113], [5.019, 2.403, 4.304], [0.903, 2.869, 0.327], [0.579, 6.325, 8.251], [3.171, 6.485, 1.232], [8.265, 0.226, 0.217], [3.268, 1.672, 0.892], [2.195, 8.281, 11.215], [7.067, 2.903, 0.253], [5.81, 7.674, 10.399], [8.015, 10.764, 7.117], [1.281, 11.059, 9.054], [0.317, 3.557, 6.655], [2.297, 10.541, 1.167], [8.662, 5.464, 10.788], [1.584, 1.202, 2.753], [9.166, 2.592, 7.218], [9.839, 2.63, 0.082], [6.498, 0.377, 4.963], [0.121, 6.218, 3.278], [7.363, 4.008, 4.863], [8.898, 5.241, 3.189], [4.568, 7.545, 5.513], [10.647, 7.076, 10.147], [10.77, 4.255, 1.579], [3.588, 4.224, 2.963], [6.485, 9.661, 0.777], [0.322, 1.546, 5.043], [7.636, 3.867, 8.967], [2.42, 3.108, 4.998], [2.568, 6.488, 6.933], [5.604, 4.767, 1.058], [10.059, 8.478, 3.705], [2.253, 4.691, 8.463], [11.262, 1.952, 8.699], [2.015, 1.561, 7.112], [3.275, 4.03, 11.159], [7.964, 1.387, 9.207], [10.211, 4.29, 8.905]], "Si": [[10.574, 3.139, 7.84], [2.404, 2.59, 11.182], [9.375, 6.908, 11.117], [9.549, 9.993, 3.546], [10.233, 5.555, 2.354], [3.538, 7.761, 6.753], [1.411, 9.485, 5.625], [7.397, 10.859, 1.432], [0.253, 7.823, 3.448], [1.31, 2.471, 5.941], [0.115, 10.013, 9.455], [8.784, 4.961, 9.258], [1.473, 1.318, 8.619], [7.986, 5.426, 4.512], [1.317, 9.332, 0.807], [7.373, 10.516, 5.597], [7.741, 2.558, 8.007], [0.767, 0.468, 3.927], [4.862, 6.974, 9.322], [3.839, 3.626, 4.425], [6.909, 8.83, 10.728], [8.462, 6.94, 6.948], [2.863, 0.53, 1.995], [6.178, 7.57, 5.422]]}}, "run_times": ["melt and quench on the learned potential PET-MAD-S 1.6 (with VASP's single points, to correct its pressure), 6 runs (97 to 102 atoms): 2,989 to 5,128 s each on 4 vCPUs (AMD EPYC, Intel Xeon).", "r²SCAN+rVV10 relaxation in VASP, 6 runs (97 to 102 atoms): 292 to 786 s each on 16 vCPUs (AMD EPYC).", "r²SCAN response to a field in VASP, 4 runs (97 to 102 atoms): 844 to 1,170 s each on 16 vCPUs (AMD EPYC).", "r²SCAN response to a field in VASP (again, by damped steps, as the Born charges had missed their sum rule), 3 runs (102 atoms): 1,080 to 2,063 s each on 16 vCPUs (AMD EPYC, Intel Xeon).", "r²SCAN+rVV10 force constants in VASP, 4 runs (97 to 102 atoms): 465 to 672 s each on 16 vCPUs (AMD EPYC, Intel Xeon).", "r²SCAN+rVV10 elastic constants in VASP, 6 runs (97 to 102 atoms): 614 to 998 s each on 16 vCPUs (AMD EPYC, Intel Xeon).", "HSE06 levels in VASP, 4 runs (97 to 102 atoms): 101 to 174 s each on 16 vCPUs (AMD EPYC).", "r²SCAN optical spectrum in VASP, 4 runs (97 to 102 atoms): 377 to 628 s each on 16 vCPUs (AMD EPYC, Intel Xeon)."]}